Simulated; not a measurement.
{"formula": "Cs3NaMo2O8", "space_group": "P-3m1", "property": "electronic permittivity and Born charges", "method": {"name": "HSE06 perturbation theory, with the ions held, on the structure from r²SCAN", "program": "dft", "known_error": "In our tests of HSE06 on 19 crystals without moments, the electronic permittivity was typically 2% from the measured one, and at worst 35% too low."}, "notes": ["The indices and the reflectance, at normal incidence, hold well below the gap and above the vibrations, and the polarisability is by Clausius and Mossotti's relation. A single permittivity is a mean over directions, and the single index and the reflectance follow from the mean electronic permittivity. The principal indices are listed lowest first, and the birefringence is their spread.", "Tensors have x along a and y in the plane of a and b, and a Born tensor is that of the atom at its site's listed position, with a row for each direction of the field. An element's sites are numbered in the structure's order.", "The structure's stability wasn't tested in HSE06.", "The remaining notes are on the crystal's structure and ground state.", "In a wide-gap oxide of Ti, V, Nb, Ta, Mo or W, the gap in r²SCAN is typically 0 to 15% below the measured edge of absorption, by our tests."], "values": {"electronic_permittivity": 2.7, "refractive_index": 1.64, "principal_refractive_indices": [1.632, 1.632, 1.662], "birefringence": 0.03, "reflectance_below_the_gap": 0.059, "electronic_polarisability_Å3_per_formula_unit": 24.7, "electronic_permittivity_tensor": [[2.66, 0, 0], [0, 2.66, 0], [0, 0, 2.76]], "born_charges_e": [{"site": "Cs1", "mean": 1.34, "tensor": [[1.39, 0, 0], [0, 1.39, 0], [0, 0, 1.24]]}, {"site": "Cs2", "mean": 1.35, "tensor": [[1.3, 0, 0], [0, 1.3, 0], [0, 0, 1.45]]}, {"site": "Na", "mean": 1.45, "tensor": [[1.48, 0, 0], [0, 1.48, 0], [0, 0, 1.38]]}, {"site": "Mo", "mean": 3.45, "tensor": [[3.32, 0, 0], [0, 3.32, 0], [0, 0, 3.72]]}, {"site": "O1", "mean": -1.47, "tensor": [[-0.72, 0, 0], [0, -0.72, 0], [0, 0, -2.97]]}, {"site": "O2", "mean": -1.58, "tensor": [[-2.13, 0.6, -0.44], [0.6, -1.43, 0.26], [-0.48, 0.28, -1.17]]}]}, "structure": {"cell": {"a": 6.336, "c": 8.24}, "sites": [["Cs", "1a", 0, 0, 0], ["Cs", "2d", "1/3", "2/3", 0.3304], ["Na", "1b", 0, 0, 0.5], ["Mo", "2d", "1/3", "2/3", 0.7642], ["O", "2d", "1/3", "2/3", 0.977], ["O", "6i", 0.1815, 0.8185, 0.6889]], "relaxed_in": "r²SCAN", "starting_structure": "a calculated one from the Open Quantum Materials Database"}, "ground_state": {"method": "r²SCAN", "program": "dft", "energy_above_hull_meV_per_atom": 4, "magnetic_order": "none"}, "run_times": {"this_property": ["HSE06 single point (14 atoms, 18 k-points): 10 s on 16 vCPUs (AMD EPYC).", "HSE06 DFPT permittivity and Born charges with their ground state (14 atoms, 18 k-points, further k-points of its own for the field's response): 43 s on 16 vCPUs (AMD EPYC).", "Together these used 14 vCPU-minutes."]}}